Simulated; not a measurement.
{"formula": "CoMnN2", "space_group": "R3m", "property": "magnetocrystalline anisotropy and orbital moments", "method": {"name": "r²SCAN with spin–orbit coupling, in the projected form, by second variation, summed by tetrahedra", "program": "dft", "known_error": "On 20 ferromagnetic metals in our tests, given their measured structures and orders, it had the measured easy direction for 16 and the anisotropy constant within a factor of two for 10, but another order can reverse its sign. r²SCAN has no unique form for spins that can tilt. On 60 random magnets with small cells, in the DFT code but with smearing, older PAW data and coarser k-meshes, the spin–orbit part in its multicollinear form, which we trust less, differed from the projected form's by a median of 21%, and had the other sign for 6. In the projected form, second variation came within 10% of self-consistent runs for 56 of the 58 of those that had both."}, "notes": ["The anisotropy is for 0 K, and includes the dipolar energy. We haven't tested the orbital moments against measurements.", "An element's sites are numbered as they come in the structure.", "The remaining notes are on the crystal's structure and ground state.", "r²SCAN can give a metal moments that are too large, or that the real one lacks, and can choose the wrong order.", "r²SCAN puts the magnetic metals Cr, Fe and Co too low in energy beside many of their compounds, so this crystal's energy above the hull may be too high."], "values": {"anisotropy_constant_MJ_per_m3": -0.47, "anisotropy_energy_meV_per_magnetic_atom": -0.06, "easy_plane_at_right_angles_to": "c", "direction_is_clear_of_the_k_point_error": true, "orbital_moments_μB": {"spins along c": {"Co": 0.063, "Mn": 0.002, "N1": 0.007, "N2": -0.005}, "spins along a": {"Co": 0.06, "Mn": -0.004, "N1": 0.0, "N2": 0.002}}}, "structure": {"cell": {"a": 3.12, "c": 14.593}, "sites": [["Co", "3a", 0, 0, 0], ["Mn", "3a", 0, 0, 0.4936], ["N", "3a", 0, 0, 0.3738], ["N", "3a", 0, 0, 0.8704]], "relaxed_in": "r²SCAN", "starting_structure": "a calculated one from the Materials Project"}, "ground_state": {"method": "r²SCAN", "program": "dft", "energy_above_hull_meV_per_atom": 103, "magnetic_order": "ferrimagnetic"}, "notes_on_the_results": {"notes": ["In the calculated order, spins are opposed in all of the Co–Mn pairs at 2.95 Å and in all at 3.10 Å. The real crystal's pattern can be another.", "Spin–orbit coupling is added to the collinear state by second variation. In r²SCAN the spin moments within atomic spheres are Co 1.98, Mn −2.06, N1 0.14, N2 0.19 μB. The magnetic atoms are taken to be those of Co and Mn.", "The spins lie in the plane at right angles to c. Along c they cost 0.060 meV per magnetic atom more, so K = −0.47 MJ/m³, to within about 0.11 from the k-points and how they are summed.", "In meV per magnetic atom, the energy along a less that along c is made of +0.041 from spin–orbit coupling in second variation with smearing, −0.029 from removing the smearing and −0.072 from the dipolar fields between the atoms (without a sample's shape). Half the change in each element's spin–orbit energy is Co +0.050, Mn +0.002, N −0.011. That splits what two elements cause together equally between them, and would add up to the first part if second order were exact. The shares leave out what removing the smearing adds, so they are at best a rough guide to which element causes the anisotropy.", "Orbital moments are means over a site's atoms, projected on orthogonalised (Löwdin) atomic orbitals, in second variation, and positive where parallel to the atom's spin.", "The dipolar part is summed over the spin density of the run without spin–orbit coupling. It leaves out each atom's field on itself, taking an atom to be all the points that lie nearest to it. With touching spheres as the atoms, it would be −0.075 meV per magnetic atom, in place of −0.072.", "In its projected form, r²SCAN sees the spin density only along the direction that is being tested, so a tilt of the spins away from that direction has no exchange field.", "The finest k-mesh has 23,328 points. The directions' energies are summed on it by tetrahedra, which have no smearing but converge more slowly with the k-mesh. The density, the spin and orbital moments and the elements' shares have a Gaussian smearing of 0.1 eV. The PAW data and the cutoff, of 561 eV, are the defaults of the DFT code.", "The remaining notes are on the crystal's structure and ground state.", "Another structure of this formula, one from our own calculations in space group I-42d, lies 51 meV per atom below the crystal."]}, "run_times": {"this_property": ["r²SCAN single point (4 atoms, 864 k-points, spin-polarised): 16 s on 4 vCPUs (Intel Xeon).", "NumPy and SciPy, dipolar sum over the spin density: 2 s on 4 vCPUs (Intel Xeon).", "r²SCAN single point with force-theorem magnetic anisotropy, continued from the converged state, 2 runs (4 atoms, 864 k-points, spin-polarised): 98 s (6,912-point k-mesh for the non-self-consistent bands) and 3.6 min (23,328-point k-mesh for the non-self-consistent bands) on 4 vCPUs (Intel Xeon).", "Together these used 22 vCPU-minutes."]}}